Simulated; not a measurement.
{"formula": "PdTe", "space_group": "P6_3/mmc", "property": "dilute substitutional solute", "of": {"solute": "In"}, "method": {"name": "r²SCAN supercell, relaxed in a fixed cell and corrected for its strain", "program": "dft", "known_error": "In pure non-magnetic metals, plain r²SCAN missed 22 measured heats of solution by 0.13 eV on average and up to 0.5, 32 changes of volume by 0.6 Å³ and up to 3.8, with transition metals' the worst, and 18 bindings with a vacancy by 0.07 eV and up to 0.2, and all three heats at saturation were 0.3 to 0.7 eV too high; no compound was checked."}, "notes": ["One atom of In took the place of one of Te or Pd in a supercell of 48 atoms that repeats every 10.1 Å, and the atoms were relaxed in the fixed cell. Each of two unlike sites was calculated.", "The values leave out spin–orbit coupling."], "caution": "The crystal's structure or ground state is in some doubt; see the notes after the results.", "structure": {"cell": {"a": 4.183, "c": 5.739}, "sites": [["Pd", "2a", 0, 0, 0], ["Te", "2c", "1/3", "2/3", 0.25]], "relaxed_in": "r²SCAN", "starting_structure": "a measured one from the Crystallography Open Database"}, "values": {"replaces": "Te", "heat_of_solution_from_its_element_eV": -0.82, "chemical_potential_of_the_replaced_atom_for_that_heat_from_its_element_eV": -0.25, "heat_of_solution_at_saturation_eV": -0.06, "change_of_volume_Å3_per_solute_atom": -3.6}, "ground_state": {"method": "r²SCAN", "program": "dft", "energy_above_hull_meV_per_atom": 23, "magnetic_order": "none"}, "notes_on_the_results": {"notes": ["Its heat of solution on Te is −0.82 eV, counted from tetragonal In (space group I4/mmm), so dissolving it gives off heat. By these energies the host lies above a mixture of other phases, and so can't grow in equilibrium. The conditions that those would set stand in for its growth, with a chemical potential, counted from the element at 0 K, of −0.25 eV for Te. The heat would be 0.17 eV on Pd. At saturation the heat on Te is −0.06 eV, with chemical potentials, counted from the elements at 0 K, of −0.76 eV for In and −0.25 eV for Te, in equilibrium with solid PdTe₂ from the Materials Project, solid Pd₃Te₂ from OQMD and solid In₇Te₁₀ from the Materials Project. That heat depends on how stable solid Pd₃Te₂ really is, for which only a predicted structure was used. With little or no cost even then, it may dissolve far beyond the dilute limit, or form a compound that isn't listed. The host lies 23 meV per atom above its competing phases of other formulas, and is taken as level with them for the chemical potentials, which is a convention: setting them by the host and some of those phases could move a heat by many times that much.", "With the In on Te, relaxing moves the nearest atoms: 6 Pd by 0.03 Å inwards. The In stays on the site, and as nearest neighbours has 6 Pd at 2.78 Å. By the cell's stress and the host's bulk modulus, each atom of In would shrink the crystal by 3.6 Å³, or 17% of a mean atom's volume. This state has no moments, and no run started with one on the solute.", "On Pd the In would change the volume by +15.1 Å³, and has 2 Pd at 2.79 Å and 6 Te at 2.97 Å.", "No site between the atoms was calculated. Each cell was relaxed again after the In had been pushed 0.3 Å off its place, so that no symmetry could hold it. That gained no more than 0.02 eV. A lower form may still have been missed. Zero-point motion and the entropy of vibrations are left out.", "The remaining notes are on the crystal's structure and ground state.", "Learned potentials relaxed some other structures of this formula and put them higher, and DFT didn't calculate them, so one may still be lower."]}, "run_times": {"this_property": ["Choice of a supercell: 2 s on 16 vCPUs (Intel Xeon).", "r²SCAN single point, 3 runs (4 atoms, 1,536 k-points): 10 to 16 s each on 4 vCPUs (Intel Xeon), summing to 40 s.", "r²SCAN relaxation in a fixed cell, 6 runs (48 atoms, 3×3×3 k-mesh): from 25 s (4 steps) to 2.1 min (5 steps) on 16 vCPUs (AMD EPYC), summing to 6.4 min.", "r²SCAN single point, 4 runs (48 atoms): from 36 s (3×3×3 k-mesh, spin-polarised) to 1.7 min (128 k-points) on 16 vCPUs (AMD EPYC), summing to 4.8 min.", "Together these used 3.0 vCPU-hours.", "Its runs, timed or not, include those on the perfect crystal, but not any shared ones behind its elements' energies and its competing phases."]}}